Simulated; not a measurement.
{"formula": "Pd2As", "space_group": "P-62m", "property": "optical response and colour of a metal", "method": {"name": "r²SCAN", "program": "dft", "known_error": "In our tests on 21 metals, its reflectance near 633 nm missed the measured one by 4 percentage points in the median, but by 19 to 28 in copper, TiN and AuAl₂, and in an earlier test by 38 in VN."}, "notes": ["The spectrum is that of independent particles, without local fields or spin–orbit coupling. The free electrons' damping isn't calculated, but taken as 0.1 eV. The transitions between bands are smeared by 0.1 eV, and their lifetimes, which would smooth peaks and dips, are left out.", "A reflectance is a flat surface's at normal incidence, and the colour is that of its mirror reflection in daylight. They and ε are means over polarisations. The film is free-standing and has that mean ε, and the sunlight is AM1.5G. The sphere is far smaller than the wavelength, and a value for a range is a mean over photon energy.", "The lowest plasmon is taken as the first energy at which ε₁ rises through zero with an ε₂ under 2, or under 5 if that zero is sharp. The strongest peak of energy loss can lie far higher. Over 8 eV ε₁ often grazes zero, so the plasmon can be many eV wide, and another zero could have counted. Its energy hasn't been tested against measurement.", "The remaining notes are on the crystal's structure and ground state.", "A real form can lie above another if it is made at high pressure or temperature. DFT can also misrank two forms, as r²SCAN puts rutile above anatase, and hcp Co above bcc."], "caution": "The crystal's structure or ground state is in some doubt; see the notes after the results.", "values": {"unscreened_plasma_energy_of_free_electrons_eV": 4.04, "least_unscreened_plasma_energy_over_polarisations_eV": 3.84, "polarisation_of_plasmon_and_onset": "none, as they are those of the mean ε", "lowest_plasmon_eV": 16.59, "interband_onset_eV": null, "reflectance_percent": {"450 nm": 48, "550 nm": 56, "633 nm": 60, "650 nm": 61}, "permittivity_at_633_nm": {"ε1": -6.3, "ε2": 21}, "interband_ε2": {"0.5 eV": 83, "0.75 eV": 36, "1 eV": 22, "1.25 eV": 19, "1.5 eV": 26, "2 eV": 20, "3 eV": 11, "5 eV": 6.6}, "plasmonic_quality_−ε1/ε2_at_633_nm": 0.3, "colour_CIELAB": {"L*": 80, "a*": 0, "b*": 7, "C*": 7}, "sunlight_absorbed_by_an_opaque_piece_percent": 41, "daylight_through_a_10_nm_film_percent": 25, "width_of_hyperbolic_range_eV": 0.0, "absorption_of_a_small_sphere_in_water_um2_per_um3": {"400 to 700 nm": 18, "700 to 1350 nm": 5.7}, "mean_interband_ε2_from_800_to_2500_nm": 33}, "structure": {"cell": {"a": 6.662, "c": 3.663}, "sites": [["Pd", "3f", 0.3943, 0, 0], ["Pd", "3g", 0.7352, 0, 0.5], ["As", "1a", 0, 0, 0], ["As", "2d", "1/3", "2/3", 0.5]], "relaxed_in": "r²SCAN", "starting_structure": "a calculated one from the Materials Project"}, "ground_state": {"method": "r²SCAN", "program": "dft", "energy_above_hull_meV_per_atom": 14, "magnetic_order": "none"}, "notes_on_the_results": {"notes": ["The free electrons' plasma energy is 4.04 eV (4.1 across c and 3.8 along c). The mean ε₁ first rises through zero at 1.23 eV, but with an ε₂ of 19 that is too damped to count as a plasmon. The lowest zero that is sharp, or has little loss, is the plasmon at 16.59 eV.", "Up to 8 eV, the mean ε₂ of the transitions between bands has a local peak of 27 at 1.7 eV. It is already over 1 at 0.3 eV, the lowest energy that is looked at, so no onset is given. A clear window, in which it stays under 1 just above the plasmon, is looked for only where the plasmon lies under 5 eV.", "At 633 nm, depending on the polarisation, it reflects 63% across c and 55% along c, a contrast of 8 points.", "The absorption of a small sphere of it in water has no strong, clear peak between 0.5 and 5 eV, but rises to 68 μm² per μm³ by 5 eV. The sphere's plasmon needs ε₁ near −3.5 and a small ε₂.", "From 2.44 eV to 3.23 eV, ε₁ is negative for one polarisation and positive for another, and that is the widest of several such stretches. But to count as hyperbolic it has to be larger in size than ε₂ in both, and no such range is 0.05 eV wide. Within that stretch it comes nearest at 2.68 eV, where ε is −3.6 + 12i across c and 2.0 + 12i along c.", "The remaining notes are on the crystal's structure and ground state.", "Another structure of this formula, a measured one (COD 9012381) in space group Cmc2_1, lies 12 meV per atom below the crystal."]}, "run_times": {"this_property": ["r²SCAN single point with independent-particle optics (9 atoms, 588 k-points, 73 empty bands): 30 min on 4 vCPUs (AMD EPYC)."]}}